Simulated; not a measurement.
{"formula": "Mg3Mn2O8", "space_group": "Cmce", "property": "altermagnetism and spin splitting", "method": {"name": "r²SCAN+U (U = 1.7 eV on Mn)", "program": "dft", "known_error": "Its classing of a given order agreed with a second analysis for all 137 antiferromagnets in our tests, so it is as sure as the calculated order and structure."}, "notes": ["The remaining notes are on the crystal's structure and ground state.", "In our tests on oxides, the gap in r²SCAN with a U missed measured ones by 0.5 eV on average, and was about as often too wide as too narrow.", "r²SCAN+U can choose the wrong magnetic order, or give one to a crystal that really has none."], "values": {"is_altermagnet": false, "largest_spin_moment_within_a_sphere_μB": 1.54, "best_other_order_less_best_altermagnet_meV_per_magnetic_atom": -6.1}, "structure": {"cell": {"a": 6.03, "b": 11.301, "c": 8.221}, "sites": [["Mg", "4a", 0, 0, 0], ["Mg", "8e", 0.25, 0.1367, 0.25], ["Mn", "8f", 0, 0.12, 0.6202], ["O", "8f", 0, 0.0039, 0.2472], ["O", "8f", 0, 0.2467, 0.7281], ["O", "16g", 0.2278, 0.1187, 0.5029]], "relaxed_in": "r²SCAN+U (U = 1.7 eV on Mn)", "starting_structure": "a guess, made by putting other elements into another crystal's structure, and relaxing or resizing it with learned potentials"}, "ground_state": {"method": "r²SCAN+U", "program": "dft", "energy_above_hull_meV_per_atom": 205, "magnetic_order": "antiferromagnetic"}, "notes_on_the_results": {"notes": ["In the calculated order, spins are opposed in all of the Mn–Mn pairs at 3.36 Å and in all at 3.69 Å. The real crystal's pattern can be another.", "It isn't an altermagnet, since a translation takes one spin's atoms to the other's, which makes the two spins' bands the same at every k-point. Of the orders that were searched, the best altermagnet lies 6.1 meV per Mn higher. That compares the best order of each sort on the structure and k-points of the search's rougher runs, and so leaves out what each gains by relaxing."]}}